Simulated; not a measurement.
{"formula": "Al2MoO6", "space_group": "P4_2/mnm", "property": "infrared spectrum", "method": {"name": "r²SCAN, from the harmonic vibrations at Γ and the Born charges", "program": "dft", "known_error": "In our tests of r²SCAN on 200 measured infrared and Raman lines of 41 crystals, half of the frequencies were within 1.6% and nine in ten within 7%, soft ones worst, but no intensity was compared with a measurement."}, "notes": ["By symmetry, the optical modes are 4A1g + 2B1g + 4B2g + 6Eg, seen in Raman spectra alone; 4A2u + 8Eu, seen in infrared spectra alone; and A1u + 2A2g + 5B1u + B2u, seen in neither.", "Only a few kinds of bond are examined in naming a mode's motion, so it may also stretch others.", "The lines are at their harmonic, transverse frequencies. Stability away from Γ wasn't calculated. Intensities are areas, averaged over directions and for a mole of the formula as it's written. A relative one has the largest as 100, and is null where symmetry forbids the line. Brackets give the direction of the field that is absorbed. Only the main shares of the kinetic energy are given.", "The remaining notes are on the crystal's structure and ground state.", "The gap in r²SCAN is typically 20 to 30% too narrow, by our tests."], "values": {"infrared_active_lines": 12, "strongest_line_cm-1": 349, "its_intensity_km_per_mol": 3338, "total_intensity_km_per_mol": 13333, "highest_polar_longitudinal_frequency_cm-1": 851, "lines": [{"frequency_cm-1": 87, "symmetry": "Eu (⊥ c)", "relative_intensity": 3, "raman_active": false, "kinetic_energy": "Mo 70%, Al 24%"}, {"frequency_cm-1": 169, "symmetry": "B1g", "relative_intensity": null, "raman_active": true, "kinetic_energy": "O 100%"}, {"frequency_cm-1": 235, "symmetry": "B1u", "relative_intensity": null, "raman_active": false, "kinetic_energy": "Mo 68%, Al 20%"}, {"frequency_cm-1": 250, "symmetry": "Eg", "relative_intensity": null, "raman_active": true, "kinetic_energy": "Al 68%, O 32%"}, {"frequency_cm-1": 271, "symmetry": "A1u", "relative_intensity": null, "raman_active": false, "kinetic_energy": "O 100%"}, {"frequency_cm-1": 278, "symmetry": "A2g", "relative_intensity": null, "raman_active": false, "kinetic_energy": "O 100%"}, {"frequency_cm-1": 302, "symmetry": "Eu (⊥ c)", "relative_intensity": 50, "raman_active": false, "kinetic_energy": "O 50%, Mo 47%"}, {"frequency_cm-1": 316, "symmetry": "Eg", "relative_intensity": null, "raman_active": true, "kinetic_energy": "Al 73%, O 27%"}, {"frequency_cm-1": 317, "symmetry": "Eu (⊥ c)", "relative_intensity": 33, "raman_active": false, "kinetic_energy": "O 87%"}, {"frequency_cm-1": 336, "symmetry": "B1u", "relative_intensity": null, "raman_active": false, "kinetic_energy": "Al 49%, O 38%"}, {"frequency_cm-1": 349, "symmetry": "A2u (∥ c)", "relative_intensity": 100, "raman_active": false, "kinetic_energy": "O 58%, Mo 40%", "motion": "stretches Mo–O and Al–O"}, {"frequency_cm-1": 362, "symmetry": "Eu (⊥ c)", "relative_intensity": 69, "raman_active": false, "kinetic_energy": "Al 54%, O 40%", "motion": "stretches Al–O"}, {"frequency_cm-1": 377, "symmetry": "Eg", "relative_intensity": null, "raman_active": true, "kinetic_energy": "O 78%, Al 22%"}, {"frequency_cm-1": 410, "symmetry": "Eu (⊥ c)", "relative_intensity": 3, "raman_active": false, "kinetic_energy": "Al 53%, O 28%, Mo 19%"}, {"frequency_cm-1": 424, "symmetry": "B2u", "relative_intensity": null, "raman_active": false, "kinetic_energy": "O 100%"}, {"frequency_cm-1": 443, "symmetry": "A2u (∥ c)", "relative_intensity": 30, "raman_active": false, "kinetic_energy": "Al 57%, O 26%, Mo 17%"}, {"frequency_cm-1": 446, "symmetry": "B1g", "relative_intensity": null, "raman_active": true, "kinetic_energy": "O 100%"}, {"frequency_cm-1": 450, "symmetry": "B2g", "relative_intensity": null, "raman_active": true, "kinetic_energy": "Al 55%, O 45%"}, {"frequency_cm-1": 456, "symmetry": "Eg", "relative_intensity": null, "raman_active": true, "kinetic_energy": "O 80%, Al 20%", "motion": "stretches Al–O"}, {"frequency_cm-1": 462, "symmetry": "B1u", "relative_intensity": null, "raman_active": false, "kinetic_energy": "O 94%", "motion": "stretches Al–O"}, {"frequency_cm-1": 463, "symmetry": "Eu (⊥ c)", "relative_intensity": 1, "raman_active": false, "kinetic_energy": "O 80%, Al 16%", "motion": "stretches Al–O"}, {"frequency_cm-1": 493, "symmetry": "A1g", "relative_intensity": null, "raman_active": true, "kinetic_energy": "Al 95%", "motion": "stretches Al–O"}, {"frequency_cm-1": 493, "symmetry": "A2g", "relative_intensity": null, "raman_active": false, "kinetic_energy": "O 100%"}, {"frequency_cm-1": 545, "symmetry": "A1g", "relative_intensity": null, "raman_active": true, "kinetic_energy": "O 96%", "motion": "stretches Al–O"}, {"frequency_cm-1": 548, "symmetry": "Eg", "relative_intensity": null, "raman_active": true, "kinetic_energy": "O 87%", "motion": "stretches Al–O"}, {"frequency_cm-1": 559, "symmetry": "Eu (⊥ c)", "relative_intensity": 46, "raman_active": false, "kinetic_energy": "O 97%", "motion": "stretches Mo–O and Al–O"}, {"frequency_cm-1": 576, "symmetry": "B1u", "relative_intensity": null, "raman_active": false, "kinetic_energy": "O 77%, Al 22%", "motion": "stretches Al–O"}, {"frequency_cm-1": 577, "symmetry": "A2u (∥ c)", "relative_intensity": 3, "raman_active": false, "kinetic_energy": "O 81%, Al 18%", "motion": "stretches Al–O"}, {"frequency_cm-1": 632, "symmetry": "Eu (⊥ c)", "relative_intensity": 46, "raman_active": false, "kinetic_energy": "O 73%, Al 17%", "motion": "stretches Mo–O"}, {"frequency_cm-1": 653, "symmetry": "Eg", "relative_intensity": null, "raman_active": true, "kinetic_energy": "O 97%", "motion": "stretches Mo–O"}, {"frequency_cm-1": 660, "symmetry": "B2g", "relative_intensity": null, "raman_active": true, "kinetic_energy": "O 84%, Al 16%", "motion": "stretches Al–O"}, {"frequency_cm-1": 686, "symmetry": "A2u (∥ c)", "relative_intensity": 15, "raman_active": false, "kinetic_energy": "O 96%", "motion": "stretches Al–O and Mo–O"}, {"frequency_cm-1": 705, "symmetry": "A1g", "relative_intensity": null, "raman_active": true, "kinetic_energy": "O 99%", "motion": "stretches Mo–O"}, {"frequency_cm-1": 750, "symmetry": "B2g", "relative_intensity": null, "raman_active": true, "kinetic_energy": "O 75%, Al 25%", "motion": "stretches Mo–O and Al–O"}, {"frequency_cm-1": 817, "symmetry": "B1u", "relative_intensity": null, "raman_active": false, "kinetic_energy": "O 77%, Mo 16%", "motion": "stretches Mo–O"}, {"frequency_cm-1": 853, "symmetry": "A1g", "relative_intensity": null, "raman_active": true, "kinetic_energy": "O 100%", "motion": "stretches Mo–O and Al–O"}, {"frequency_cm-1": 872, "symmetry": "B2g", "relative_intensity": null, "raman_active": true, "kinetic_energy": "O 96%", "motion": "stretches Mo–O and Al–O"}]}, "structure": {"cell": {"a": 4.487, "c": 8.572}, "sites": [["Al", "4e", 0, 0, 0.336], ["Mo", "2a", 0, 0, 0], ["O", "4f", 0.305, 0.305, 0], ["O", "8j", 0.3019, 0.3019, 0.3338]], "relaxed_in": "r²SCAN", "starting_structure": "a calculated one from the Alexandria database"}, "ground_state": {"method": "r²SCAN", "program": "dft", "energy_above_hull_meV_per_atom": 60, "magnetic_order": "none"}, "notes_on_the_results": {"notes": ["The Born charges, as means over directions and each element's atoms, are 3.64 for Al, 7.47 for Mo and −2.46 for O. A line's dipole needn't follow from the mean Born charges, since their principal values run from −4.60 to −1.25 for O."]}, "run_times": {"this_property": ["r²SCAN DFPT Γ-point phonons, permittivity and Born charges with their ground state (18 atoms, 128 k-points, further k-points of its own for the field's response): 5 s on one H100 GPU."]}}